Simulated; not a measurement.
{"formula": "K4SrPu3O12", "space_group": "Im-3m", "property": "a calculation that gave no result", "of": {"calculation": "harmonic phonons", "settings": {"functional": "r2SCAN", "listed": true}}, "method": {"name": "harmonic phonons, for the crystal as relaxed in r²SCAN", "program": "dft"}, "notes": ["The remaining notes are on the crystal's structure and ground state.", "A partly filled 5f shell has several states in r²SCAN, and a calculation can end in one that is up to 0.1 eV per atom above the lowest, with another gap and another ranking of the magnetic orders.", "r²SCAN puts the filled 5f levels of plutonium too high and the empty ones too low, so the real gap may be much wider than r²SCAN's, as it was by 1.5 to 2 eV in our tests of three dioxides.", "The ground state's two gaps alone don't show whether spin–orbit coupling has inverted the bands.", "With spin–orbit coupling a gap in r²SCAN is usually too narrow, unless the bands are inverted, so it needn't be nearer the real one than the gap without.", "r²SCAN can choose the wrong magnetic order, or give one to a crystal that really has none."], "caution": "The crystal's structure or ground state is in some doubt; see the notes after the results.", "structure": {"cell": {"a": 8.609}, "sites": [["K", "8c", 0.25, 0.25, 0.25], ["Sr", "2a", 0, 0, 0], ["Pu", "6b", 0, 0.5, 0.5], ["O", "12d", 0.25, 0, 0.5], ["O", "12e", 0.2802, 0, 0]], "relaxed_in": "r²SCAN", "starting_structure": "a calculated one from the Alexandria database"}, "ground_state": {"method": "r²SCAN", "program": "dft", "energy_above_hull_meV_per_atom": 0, "magnetic_order": "ferromagnetic"}, "notes_on_the_results": {"notes": ["It was stopped before it finished.", "The remaining notes are on the crystal's structure and ground state.", "The ground state's moments on plutonium are the spins alone, without the orbital moments that spin–orbit coupling brings. The real moments on plutonium, and their order, may be quite different, or they may vanish."]}, "run_times": {"this_calculation": ["r²SCAN single point, 17 runs (spin-polarised): from 7.8 min (20 atoms, 6×6×6 k-mesh) to 47 min (40 atoms, 108 k-points) on 32 vCPUs, summing to 7.3 h.", "r²SCAN single point (20 atoms, 6×6×6 k-mesh, spin-polarised): 27 s on 16 vCPUs (Intel Xeon).", "PBEsol+U single point, 5 runs (20 atoms, spin-polarised): from 13 s (3×3×3 k-mesh, light settings) to 21 s (5×5×5 k-mesh) on 4 vCPUs (Intel Xeon), summing to 80 s.", "r²SCAN single point, with its SCF unconverged, 21 runs (40 atoms, 108 k-points, spin-polarised): 32 min to 1.9 h each on 16 vCPUs, summing to 23 h.", "PBEsol+U search for the lowest filling of the orbitals, 2 runs (20 atoms, 2×2×2 k-mesh, spin-polarised, light settings): 8 s to 2.5 min each on 4 vCPUs (Intel Xeon).", "PBEsol+U relaxation (20 atoms, 3×3×3 k-mesh, spin-polarised, 5 steps): 57 s on 4 vCPUs (Intel Xeon).", "PBEsol+U single point with band energies, 2 runs (20 atoms, 5×5×5 k-mesh, spin-polarised): 12 s (bands at 20 k-points) and 16 s (bands at 21 k-points) on 16 vCPUs (Intel Xeon).", "PBEsol+U single point with band energies (20 atoms, 5×5×5 k-mesh, bands at 12 k-points, spin-polarised): 57 s on 4 vCPUs (Intel Xeon).", "PBEsol+U DFPT permittivity and Born charges with their ground state (20 atoms, 5×5×5 k-mesh, 6×6×6 k-mesh for the field's response in a reduced basis, spin-polarised): 2.2 min on 16 vCPUs (Intel Xeon).", "Together these used 598 vCPU-hours."]}}